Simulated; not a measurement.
{"formula": "La2O2Te", "space_group": "I4/mmm", "property": "relaxed structure and ground state", "method": {"name": "r²SCAN+D3", "program": "dft", "in_general": "The crystal is relaxed with density functional theory in a plane-wave PAW code, using r²SCAN+D3, with spin. That is r²SCAN, a meta-GGA functional, with the D3(BJ) correction for dispersion forces. DFT starts from a learned potential's guess (PET-MAD or PET-OMat) where that lies near the starting structure, and from the starting structure too where the guess goes far. A few collinear magnetic orders are tried wherever a moment survives, and the relaxation keeps the starting symmetry unless such an order lowers it. All this is at 0 K, for perfectly ordered crystals, without zero-point energy, spin–orbit coupling or a Hubbard U. D3 adds an attraction between pairs of atoms, whose strength goes by their elements and their numbers of neighbours. It is used with Becke–Johnson damping and without its three-body term. D4 has one, but its pair terms differ too, since they depend on charges and have other fitted numbers. In the binding between layers, chains or molecules, that difference outweighed the triples in about half of 38 crystals that we compared. For some elements the pairs' strength can change abruptly with the number of neighbours, which put steps of up to 75 meV per atom in the energies of their measured crystals as we scaled the cells. Such steps turned up with Cr, Mn, Fe, Co, Ni, Ge, Mo, Tc, Ru, Pd, In, Sn, W, Re, Tl and Pb, though seldom with some of them.", "caveats": ["Spin–orbit coupling, which is left out, may narrow this gap. In our tests on 257 tellurides, pooled over methods from PBE and r²SCAN to hybrids and G₀W₀, it took 0.2 eV off the gap in the median, and up to 0.6."]}, "values": {"volume_Å3_per_atom": 22.11, "density_g_per_cm3": 6.57, "formation_energy_eV_per_atom": -3.334, "band_gap_eV": 2.48, "least_direct_gap_eV": 2.59, "magnetic_order": "none"}, "structure": {"cell": {"a": 4.114, "c": 13.065}, "sites": [["La", "4e", 0, 0, 0.3416], ["O", "4d", 0, 0.5, 0.25], ["Te", "2a", 0, 0, 0]], "relaxed_in": "r²SCAN+D3", "starting_structure": "a measured one from the Crystallography Open Database", "before_relaxation": {"space_group": "I4/mmm", "cell": {"a": 4.123, "c": 13.096}, "sites": [["La", "4e", 0, 0, 0.3417], ["O", "4d", 0, 0.5, 0.25], ["Te", "2a", 0, 0, 0]]}}, "measured": ["Measured at an unlisted temperature: a = 4.123 Å and c = 13.096 Å (Weber and Schleid, Zeitschrift für anorganische und allgemeine Chemie 625, 1833, 1999; COD 1522145). The relaxed volume is 0.7% smaller. In the measured cell, the relaxed fractional coordinates put every atom within 0.01 Å of its measured place."], "notes_on_the_results": {"notes": ["Relaxed La₂O₂Te: space group I4/mmm, 5 atoms in the primitive cell, 22.11 Å³ per atom, 6.57 g/cm³", "Neighbours: La has 4 O at 2.38 Å and 4 Te at 3.57 Å [LaO₄Te₄ square antiprism]. O has 4 La at 2.38 Å. Te has 8 La at 3.57 Å. The shortest La–La distance is 3.77 Å.", "Formation energy: −3.334 eV per atom, from double hcp La (space group P6_3/mmc), O₂ molecules and trigonal Te (space group P3_121).", "Magnetism: no moments survive from a start with parallel spins.", "Band gap (r²SCAN+D3): 2.48 eV, indirect, from a point near k = (0.27, 0, 0) to the zone-boundary point k = (0, 0, 1). The least direct gap is 2.59 eV, at Γ. Spin–orbit coupling, which is left out, may narrow this gap. In our tests on 257 tellurides, pooled over methods from PBE and r²SCAN to hybrids and G₀W₀, it took 0.2 eV off the gap in the median, and up to 0.6. Here k is in the reciprocal axes of the conventional cell."]}, "run_times": {"this_calculation": ["r²SCAN+D3 single point, 2 runs (5 atoms): 7 s (400 k-points) and 11 s (100 k-points, spin-polarised) on 4 vCPUs.", "r²SCAN+D3 relaxation (5 atoms, 100 k-points, 6 steps): 7 s on 4 vCPUs (AMD EPYC).", "r²SCAN+D3 single point with band energies, 2 runs (5 atoms, 100 k-points): 15 s (bands at 26 k-points) and 18 s (bands at 61 k-points) on 4 vCPUs (Intel Xeon).", "s-dftd3, D3 dispersion energies at several volumes (5 atoms): 1 s on 4 vCPUs (Intel Xeon).", "Together these used 3.9 vCPU-minutes."]}}